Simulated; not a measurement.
{"formula": "SrGa2SiO6", "space_group": "C2/c", "property": "Bader charges", "method": {"name": "r²SCAN, with Bader's analysis of the density", "program": "our DFT code", "known_error": "In our tests on over 100 crystals, our DFT code's and VASP's mean charges of an element differed by 0.01 e in the median, and by about 0.3 e at most, in perchlorates, where our DFT code's match a calculation with all the electrons."}, "notes": ["Sites are numbered by element in the order of the structure's list, and are given only where an element's atoms differ by 0.05 e or more.", "A Bader charge is not an oxidation state: in a salt it's usually smaller, and in an alloy it also counts how the atoms share the space.", "Our own script averages the atoms' charges, and gives any maximum of the density on a bond between two like atoms of a non-metal or metalloid to those atoms.", "The remaining notes are on the crystal's structure and ground state.", "The gap in r²SCAN is typically 20 to 30% too narrow, by our tests."], "structure": {"cell": {"a": 10.844, "b": 9.171, "c": 6.293, "beta": 119.79}, "sites": [["Sr", "4e", 0, 0.1854, 0.25], ["Ga", "8f", 0.2015, 0.4411, 0.1553], ["Si", "4e", 0, 0.8126, 0.25], ["O", "8f", 0.0969, 0.2784, 0.9961], ["O", "8f", 0.1022, 0.0854, 0.691], ["O", "8f", 0.1717, 0.4245, 0.4202]], "relaxed_in": "r²SCAN", "starting_structure": "a calculated one from the Alexandria database"}, "values": {"mean_charges_e": {"Sr": 1.67, "Ga": 1.97, "Si": 3.33, "O": -1.49}, "charges_of_unlike_sites_e": {"O1": -1.57, "O2": -1.57, "O3": -1.33}, "mean_basin_volumes_Å3": {"Sr": 16.6, "Ga": 9.5, "Si": 2.7, "O": 16.2}}, "ground_state": {"method": "r²SCAN", "program": "our DFT code", "energy_above_hull_meV_per_atom": 60, "magnetic_order": "none"}, "run_times": {"this_property": ["Our DFT code, r²SCAN single point with Bader charges (20 atoms, 144 k-points): 21 s on 16 vCPUs (AMD EPYC)."]}}